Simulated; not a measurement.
{"formula": "Rb3MnSc3S8", "space_group": "R-3m", "property": "orbital make-up of the electronic states", "method": {"name": "r²SCAN+rVV10, with Löwdin's projections of the states", "program": "our DFT code", "known_error": "In our tests on 61 crystals, our DFT code and VASP agreed within 0.05 eV on a centre and 1 point on a share nine times in ten, but another choice of orbitals often changes a share by 10 to 60% of itself, and typically moves a centre by 0.1 eV, or by 0.3 for an early metal's d and 0.7 for a metal's p."}, "notes": ["Our DFT code projects the states on free atoms' orbitals, made orthogonal by Löwdin's method, and our own script averages over energy, so counts and shares are approximate.", "A shell's centre is the mean energy of the middle 80% of its filled states, over all its element's atoms, and its marks are the means around their 10% and 90% points. Its count includes its share of the bonds, so a formally empty shell has one too.", "Energies are from the valence-band top, and states are counted down to −12 eV, or −17 for Rb 4p, Sc 3d and S 3p. A shell may have gaps between its marks, so its centre is a mean and needn't be a level. Weight in a distant band can pull a mark far out, and the centre too.", "The shares of the highest filled and the lowest empty state are means over any states that are degenerate with them. Those within 0.3 eV can differ, since a flatter band nearby can outweigh that state.", "The rest of the states lies in shells that aren't named, such as most elements' outer s, or in no orbital, as between the atoms. Most metals' empty p shells aren't projected on, so their neighbours' counts and shares take in part of that weight.", "The d shell of Sc is wide enough to take in part of the neighbours' states, so its weight in the filled states can be too high.", "These states are calculated without spin–orbit coupling, which would split Rb 4p.", "The remaining notes are on the crystal's structure and ground state.", "Without a U, the gap in r²SCAN+rVV10 of a compound with moments on an open d shell can be several times too narrow.", "r²SCAN+rVV10 can choose the wrong magnetic order, or give one to a crystal that really has none."], "values": {"filled_shells": {"Rb 4p": {"electrons_per_atom": 6.0, "centre_eV": -10.73, "lower_mark_eV": -11.5, "upper_mark_eV": -10.4}, "Mn 3d": {"electrons_per_atom": 5.3, "centre_eV": -3.32, "lower_mark_eV": -4.2, "upper_mark_eV": -1.8}, "Sc 3d": {"electrons_per_atom": 1.6, "centre_eV": null, "lower_mark_eV": null, "upper_mark_eV": -1.2}, "S 3p": {"electrons_per_atom": 4.9, "centre_eV": -2.09, "lower_mark_eV": -3.7, "upper_mark_eV": -0.7}}, "shares_within_0.3_eV_of_the_valence_band_top_percent": {"S 3p": 95, "Sc 3d": 3, "Mn 3d": 1, "the rest": 2}, "shares_within_0.3_eV_of_the_conduction_band_bottom_percent": {"S 3p": 54, "Mn 3d": 32, "Sc 3d": 7, "the rest": 7}, "shares_of_the_highest_filled_state_percent": {"S 3p": 99, "the rest": 1}, "shares_of_the_lowest_empty_state_percent": {"S 3p": 50, "Mn 3d": 34, "Sc 3d": 6, "the rest": 10}}, "structure": {"cell": {"a": 7.427, "c": 23.107}, "sites": [["Rb", "9d", 0.5, 0, 0.5], ["Mn", "3a", 0, 0, 0], ["Sc", "9e", 0.5, 0, 0], ["S", "6c", 0, 0, 0.2719], ["S", "18h", 0.1567, 0.8433, 0.0584]], "relaxed_in": "r²SCAN+rVV10", "starting_structure": "a calculated one from the Alexandria database"}, "ground_state": {"method": "r²SCAN+rVV10", "program": "our DFT code", "energy_above_hull_meV_per_atom": 34, "magnetic_order": "antiferromagnetic"}, "notes_on_the_results": {"notes": ["Part of Sc 3d lies far down, among the s bands, which pull its lower mark down to −9.4 eV, and can pull its centre too, which comes out at −2.65 eV, so neither is given as a value.", "The highest energy at which Rb 4p holds most of the states is −10.23 eV, and the next band begins 5.70 eV above that."]}, "run_times": {"this_property": ["Our DFT code, r²SCAN+rVV10 single point with density of states (30 atoms, 48 k-points, 280-point k-mesh for the density of states, spin-polarised): 85 s on 16 vCPUs (AMD EPYC)."]}}